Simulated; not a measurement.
{"material": "amorphous AlN", "defect": "interstitial N", "method": "These results are calculated by density functional theory, in the hybrid HSE06 unless a key names another functional. The film is modelled by 6 periodic cells, with no surface, which were chosen from 12 for a low energy and a wide gap. First the learned potential PET-MAD-S 1.6 quenched them from the melt at about 100 K/ps, with springs to keep hot anions from pairing. r²SCAN then aged each by keeping whichever of over 100 local disturbances lowered it, and r²SCAN+rVV10 relaxed it to zero stress. Plain r²SCAN then relaxed its atoms once more. Each site is a random hollow of a cell. The film only relaxes about the defect, and isn't melted or annealed with it. The search can move the defect by a bond or more, and to another place at each charge. Our plane-wave PAW DFT code relaxed each charge at fixed volume and spin, first in r²SCAN (500 eV) from distorted starts and from the neighbouring charges' structures, and then in HSE06 (450 eV) from the best of those, at the k-point (¼, ¼, ¼), with Γ too for the band edges. Spin–orbit coupling and zero-point motion are left out. Charged cells have Kumagai and Oba's correction, and vertical levels that of Gake et al., both in our own code, with the film's dielectric constants from perturbation theory in r²SCAN, at Γ in one to three of its cells.", "known_error": "In our tests, mostly on vacancies, H and main-group guests in oxides and nitrides, a site's thermodynamic level in HSE06 moved by 0.05 eV in VASP at the same structures (root mean square), by 0.2 in a cell four times as large, and by 0.2 with 60% more starts, which moved a mean of six sites by 0.1. Most hardly moved, and a few by 1 eV or more. Those starts moved HSE06's vertical levels by 0.4 eV, and formation energies in both HSE06 and r²SCAN by 0.2, apart from two sites in Si₃N₄. Where we compared them, HSE06's gaps of such cells lay from about 1.5 eV under measured ones (SiO₂ and AlN) to about 1 over (Nb₂O₅), so whether a level near an edge is in a real film's gap isn't settled.", "check_against_measurements": "We found no measured level of an identified defect in an amorphous nitride. In HSE06, eleven vertical levels in amorphous oxides were 0.9 eV from measured absorption, photoemission and detrapping energies (root mean square), which misses our bar of 0.6, though an absorption also has the attraction that these leave out. The error in a change was 1.2 eV, against 2.1 for predicting none. HSE06's thermodynamic levels in two silicate glasses failed against redox potentials in melts: under 80% of pairs were in order, and changes were worse than predicting none. A melt compensates each charge and these cells don't, and the errors follow the defect's charge, by about 1 eV for each unit.", "definitions": "A level is the Fermi level at which two relaxed charges are equal in energy, whatever barrier lies between them. A vertical level keeps the atoms of its first charge, and has no attraction between electron and hole. Each method's edges are its own highest filled and lowest empty levels of the same cell with nothing added. They can be tail states, and they and the film's own traps can lie on the miscoordinated atoms that a fast quench leaves. U is the level at which a charge gains an electron less that at which it loses one. It is given only at sites where every carrier is on or beside the defect, so its mean needn't be the difference of the mean levels. A carrier counts as spread if under about half of it lies in a sphere of 15 atoms' volume. So small a cell can't hold a shallow, hydrogen-like state. A state with no unpaired electron is spin-restricted. Each method has its own state of each charge, which is the lowest that it found, except that one with a spread carrier has to be 0.7 eV lower to count, and one with a carrier trapped elsewhere 0.5 eV. Charges that weren't tried can be lower, as the film itself can trap further carriers. A bond is any contact within 0.45 Å of the covalent radii's sum that no third atom bridges at over 80°. Formation energies have the Fermi level at the method's own valence edge, and exchange atoms with N₂ molecules. They leave out what the glass itself gained, where undoing the defect shows a gain. An atom's spin or share is that in its Voronoi cell.", "charges_tried": ["+1", "0", "−1", "−2", "−3"], "site": "5 of 6", "place_angstrom": [9.73, 8.48, 2.24], "the_host_cells_atoms_by_number_of_bonds_in_r2scan": {"Al": {"3": 2, "4": 50, "5": 2}, "N": {"3": 3, "4": 48, "5": 3}}, "structure_before_relaxing_made_from_the_r2scan_host": {"lattice_angstrom": [[10.479, -0.015, 0.032], [-0.015, 10.631, 0.062], [0.032, 0.062, 10.522]], "positions_angstrom": {"Al1": [3.15, 1.69, 5.89], "Al2": [1.75, 6.84, 5.74], "Al3": [10.29, 4.78, 3.6], "Al4": [6.52, 10.63, 10.24], "Al5": [8.08, 7.09, 2.48], "Al6": [2.25, 2.77, 8.8], "Al7": [0.48, 4.71, 6.62], "Al8": [5.97, 8.87, 3.47], "Al9": [9.98, 8.97, 7.02], "Al10": [8.47, 1.55, 9.95], "Al11": [3.83, 9.45, 5.52], "Al12": [2.97, 8.74, 2.9], "Al13": [4.85, 1.46, 7.86], "Al14": [4.55, 6.6, 1.9], "Al15": [8.0, 0.51, 7.07], "Al16": [7.97, 5.59, 5.41], "Al17": [8.32, 9.63, 1.28], "Al18": [0.63, 9.84, 2.33], "Al19": [9.01, 6.24, 8.34], "Al20": [2.17, 10.35, 8.19], "Al21": [5.87, 0.84, 5.16], "Al22": [10.29, 8.22, 10.36], "Al23": [2.81, 4.69, 3.76], "Al24": [1.4, 5.69, 9.27], "Al25": [7.61, 2.98, 6.95], "Al26": [4.69, 9.55, 8.3], "Al27": [9.5, 5.53, 0.59], "Al28": [3.67, 4.59, 6.86], "Al29": [9.61, 3.19, 1.52], "Al30": [6.46, 1.45, 2.33], "Al31": [1.29, 6.65, 1.68], "Al32": [5.45, 3.51, 4.5], "Al33": [6.77, 8.62, 6.18], "Al34": [7.8, 8.93, 8.92], "Al35": [0.27, 1.67, 6.6], "Al36": [8.44, 10.18, 4.32], "Al37": [1.11, 10.14, 5.19], "Al38": [10.3, 7.6, 4.13], "Al39": [8.29, 2.49, 4.54], "Al40": [2.15, 4.25, 1.29], "Al41": [4.29, 5.2, 9.83], "Al42": [3.2, 1.28, 3.08], "Al43": [3.3, 7.14, 7.7], "Al44": [6.4, 7.1, 0.09], "Al45": [0.46, 1.57, 3.57], "Al46": [6.67, 4.56, 1.71], "Al47": [0.76, 0.87, 0.32], "Al48": [4.6, 3.0, 1.59], "Al49": [9.87, 3.48, 9.01], "Al50": [4.78, 6.69, 4.98], "Al51": [6.12, 6.61, 7.74], "Al52": [3.08, 8.1, 10.41], "Al53": [7.17, 4.3, 9.81], "Al54": [3.65, 0.27, 0.32], "N55": [0.52, 8.19, 5.66], "N56": [8.35, 9.56, 6.15], "N57": [5.46, 4.02, 0.19], "N58": [6.38, 1.46, 6.85], "N59": [1.44, 0.96, 2.08], "N60": [7.03, 8.83, 0.12], "N61": [2.55, 4.32, 9.96], "N62": [4.51, 6.86, 0.05], "N63": [4.45, 1.88, 4.63], "N64": [1.21, 5.18, 4.79], "N65": [0.7, 3.12, 7.72], "N66": [4.61, 1.12, 1.71], "N67": [10.1, 2.3, 10.51], "N68": [3.46, 7.63, 5.92], "N69": [1.12, 8.05, 2.85], "N70": [10.17, 9.85, 0.72], "N71": [7.52, 0.82, 0.94], "N72": [9.23, 7.23, 1.07], "N73": [8.23, 4.23, 0.87], "N74": [10.2, 10.42, 3.93], "N75": [2.76, 10.07, 4.18], "N76": [8.03, 3.07, 8.78], "N77": [2.99, 3.21, 2.56], "N78": [7.16, 3.85, 5.32], "N79": [7.3, 1.01, 3.95], "N80": [6.04, 3.28, 2.76], "N81": [4.96, 0.36, 9.4], "N82": [1.91, 5.82, 7.39], "N83": [6.17, 8.52, 7.93], "N84": [3.09, 8.7, 8.66], "N85": [1.46, 1.66, 5.15], "N86": [6.47, 6.35, 1.88], "N87": [8.98, 1.88, 6.21], "N88": [9.02, 6.21, 3.88], "N89": [6.53, 6.78, 5.82], "N90": [3.71, 0.08, 6.93], "N91": [3.1, 9.31, 1.16], "N92": [3.58, 2.82, 7.44], "N93": [2.9, 5.79, 2.19], "N94": [2.22, 0.99, 9.6], "N95": [9.24, 5.37, 6.74], "N96": [5.63, 9.62, 5.1], "N97": [1.43, 7.2, 10.4], "N98": [7.24, 6.08, 9.14], "N99": [9.44, 8.08, 8.59], "N100": [7.76, 8.91, 3.01], "N101": [4.2, 4.88, 5.02], "N102": [8.02, 0.14, 8.86], "N103": [0.66, 10.47, 7.12], "N104": [4.56, 7.74, 3.34], "N105": [0.38, 4.84, 1.72], "N106": [4.53, 5.74, 8.02], "N107": [10.12, 5.24, 9.42], "N108": [9.69, 2.97, 3.39], "N109": [9.73, 8.48, 2.24]}}, "gap_in_hse06_ev": 3.39, "gap_in_r2scan_ev": 2.66, "levels": [{"charges": "+1/0", "above_valence_edge_in_hse06_ev": 0.9, "below_conduction_edge_in_hse06_ev": 2.49, "above_valence_edge_in_r2scan_ev": 0.1, "notes_on_hse06": ["Here a carrier lies mainly on the film's atoms beyond the defect's first neighbours at charge +1 and 0, in a trap that the film has anyway or that the defect made, or the defect has moved."]}, {"charges": "0/−1", "above_valence_edge_in_hse06_ev": 0.85, "below_conduction_edge_in_hse06_ev": 2.54, "above_valence_edge_in_r2scan_ev": 0.41, "notes_on_hse06": ["Here a carrier lies mainly on the film's atoms beyond the defect's first neighbours at charge 0, in a trap that the film has anyway or that the defect made, or the defect has moved."]}, {"charges": "−1/−2", "above_valence_edge_in_hse06_ev": 3.55, "below_conduction_edge_in_hse06_ev": -0.16, "above_valence_edge_in_r2scan_ev": 2.77, "notes_on_hse06": ["Here it lies above the conduction edge, so charge −2 is at best metastable."]}, {"charges": "−2/−3", "above_valence_edge_in_hse06_ev": 2.93, "below_conduction_edge_in_hse06_ev": 0.46, "above_valence_edge_in_r2scan_ev": 2.43}, {"charges": "+1/−1", "above_valence_edge_in_hse06_ev": 0.87, "below_conduction_edge_in_hse06_ev": 2.52, "above_valence_edge_in_r2scan_ev": 0.25, "notes_on_hse06": ["Here a carrier lies mainly on the film's atoms beyond the defect's first neighbours at charge +1, in a trap that the film has anyway or that the defect made, or the defect has moved."]}, {"charges": "−1/−3", "above_valence_edge_in_hse06_ev": 3.24, "below_conduction_edge_in_hse06_ev": 0.15, "above_valence_edge_in_r2scan_ev": 2.6}], "vertical_levels": [{"from_charge": "−2", "to_charge": "−1", "above_valence_edge_in_hse06_ev": 0.86, "below_conduction_edge_in_hse06_ev": 2.53}, {"from_charge": "−2", "to_charge": "−3", "above_valence_edge_in_hse06_ev": 4.18, "below_conduction_edge_in_hse06_ev": -0.79, "notes_on_hse06": ["Here it lies within the conduction band."]}, {"from_charge": "−3", "to_charge": "−2", "above_valence_edge_in_hse06_ev": 1.94, "below_conduction_edge_in_hse06_ev": 1.45}], "u_by_charge_in_hse06_ev": {"−2": -0.62}, "states_in_hse06": [{"charge": "+1", "unpaired_electrons": 0, "carriers": "some trapped elsewhere in the film", "lowest_of_the_charges_tried_at_fermi_levels": "below 0.87 eV", "formation_energy_in_hse06_ev": 0.15, "formation_energy_in_r2scan_ev": 0.65, "correction_included_in_hse06_ev": 0.45, "bonds_of_the_added_N": "Al at 1.91, Al at 1.91, Al at 1.92, Al at 1.93 Å", "N_atoms_that_moved_over_1.2_angstrom_and_may_have_moved_the_defect": 2, "new_bonds_between_anions": ["N59–N77 at 1.58 Å", "N66–N100 at 1.51 Å"], "trapped_pairs": [{"what": "two holes, in a new bond", "mainly_on": [{"atom": "N59", "from_the_added_atom_angstrom": 5.6, "bonds": "N at 1.58, Al at 1.89, Al at 1.97, Al at 2.27 Å"}, {"atom": "N77", "from_the_added_atom_angstrom": 6.9, "bonds": "N at 1.58, Al at 1.81, Al at 2.03, Al at 2.15 Å"}]}], "other_minima": [{"uncorrected_energy_over_this_in_hse06_ev": 0.59, "unpaired_electrons": 2}], "unpaired_electrons_tried_in_either_method": [0, 2], "starts": {"HSE06": 3, "r²SCAN": 22}, "largest_force_ev_per_angstrom": 0.02, "relaxed_positions_of_atoms_that_moved_over_0.15_angstrom": {"Al3": [10.16, 4.64, 3.42], "Al4": [6.35, 10.64, 10.85], "Al5": [7.99, 7.01, 2.59], "Al8": [5.85, 9.17, 3.26], "Al10": [8.4, 1.52, 9.73], "Al17": [8.51, 9.1, 1.26], "Al18": [0.77, 9.51, 2.2], "Al23": [2.67, 4.66, 3.83], "Al29": [8.95, 2.66, 1.41], "Al30": [6.6, 1.42, 2.46], "Al31": [1.43, 6.55, 1.71], "Al36": [8.56, 10.11, 4.2], "Al37": [1.07, 9.91, 5.1], "Al38": [10.45, 7.12, 4.22], "Al40": [2.0, 4.19, 1.18], "Al42": [3.22, 1.11, 3.34], "Al48": [4.52, 2.85, 1.5], "Al54": [3.44, 0.24, 0.28], "N59": [1.73, 1.56, 2.14], "N64": [1.07, 5.31, 4.72], "N66": [4.34, 0.97, 1.78], "N69": [1.19, 7.85, 2.96], "N71": [7.59, 1.29, 0.9], "N74": [10.39, 10.45, 3.71], "N77": [2.63, 2.86, 2.24], "N80": [5.88, 3.19, 2.74], "N81": [5.0, 0.37, 9.55], "N85": [1.56, 1.93, 5.09], "N88": [8.95, 6.05, 3.86], "N91": [2.69, 9.37, 1.26], "N93": [3.02, 5.51, 2.19], "N100": [5.46, 10.61, 2.03], "N102": [8.34, 0.11, 8.68], "N103": [0.74, 10.47, 6.96], "N105": [0.42, 4.99, 1.74], "N108": [9.59, 2.87, 3.24], "N109": [7.74, 8.87, 2.99]}}, {"charge": "0", "unpaired_electrons": 1, "carriers": "some trapped elsewhere in the film", "formation_energy_in_hse06_ev": 1.05, "formation_energy_in_r2scan_ev": 0.75, "bonds_of_the_added_N": "Al at 1.91, Al at 1.91, Al at 1.92, Al at 1.94 Å", "N_atoms_that_moved_over_1.2_angstrom_and_may_have_moved_the_defect": 2, "new_bonds_between_anions": ["N66–N100 at 1.52 Å"], "atoms_with_most_spin": [{"atom": "N59", "spin": 0.63, "from_the_added_atom_angstrom": 5.0, "bonds": "Al at 1.87, Al at 1.97, Al at 2.05, Al at 2.23 Å"}, {"atom": "N77", "spin": 0.13, "from_the_added_atom_angstrom": 6.9, "bonds": "Al at 1.85, Al at 1.92, Al at 1.97, Al at 2.01 Å"}, {"atom": "N74", "spin": 0.13, "from_the_added_atom_angstrom": 3.1, "bonds": "Al at 1.87, Al at 1.89, Al at 1.90, Al at 2.02 Å"}], "unpaired_electrons_tried_in_either_method": [1, 3], "starts": {"HSE06": 2, "r²SCAN": 26}, "largest_force_ev_per_angstrom": 0.033, "relaxed_positions_of_atoms_that_moved_over_0.15_angstrom": {"Al3": [10.21, 4.67, 3.44], "Al4": [6.33, 10.65, 10.86], "Al5": [8.0, 7.01, 2.59], "Al8": [5.84, 9.22, 3.25], "Al10": [8.38, 1.53, 9.72], "Al15": [8.09, 0.51, 6.95], "Al17": [8.52, 9.09, 1.26], "Al18": [0.83, 9.69, 2.18], "Al29": [8.98, 2.66, 1.39], "Al30": [6.63, 1.43, 2.47], "Al36": [8.52, 10.1, 4.22], "Al37": [1.07, 9.93, 5.1], "Al38": [10.45, 7.21, 4.18], "Al42": [3.11, 1.28, 3.32], "Al47": [0.6, 0.82, 0.2], "Al54": [3.44, 0.23, 0.27], "N59": [1.31, 1.05, 2.02], "N64": [1.12, 5.3, 4.71], "N66": [4.27, 1.02, 1.78], "N71": [7.61, 1.28, 0.9], "N74": [10.31, 10.42, 3.8], "N85": [1.56, 1.87, 5.04], "N91": [2.78, 9.33, 1.21], "N100": [5.41, 10.68, 2.04], "N102": [8.33, 0.12, 8.67], "N103": [0.74, 10.46, 6.96], "N105": [0.45, 5.0, 1.74], "N108": [9.58, 2.9, 3.24], "N109": [7.73, 8.88, 2.98]}}, {"charge": "−1", "unpaired_electrons": 0, "carriers": "on or beside the defect", "lowest_of_the_charges_tried_at_fermi_levels": "above 0.87 eV and below 3.24 eV", "formation_energy_in_hse06_ev": 1.9, "formation_energy_in_r2scan_ev": 1.16, "correction_included_in_hse06_ev": 0.14, "bonds_of_the_added_N": "Al at 1.92, Al at 1.92, Al at 1.92, Al at 1.94 Å", "N_atoms_that_moved_over_1.2_angstrom_and_may_have_moved_the_defect": 2, "new_bonds_between_anions": ["N66–N100 at 1.52 Å"], "unpaired_electrons_tried_in_either_method": [0, 2], "starts": {"HSE06": 2, "r²SCAN": 23}, "largest_force_ev_per_angstrom": 0.01, "relaxed_positions_of_atoms_that_moved_over_0.15_angstrom": {"Al3": [10.24, 4.67, 3.44], "Al4": [6.33, 10.67, 10.85], "Al5": [8.0, 7.02, 2.59], "Al8": [5.83, 9.23, 3.25], "Al10": [8.42, 1.52, 9.73], "Al17": [8.51, 9.1, 1.26], "Al29": [8.99, 2.67, 1.39], "Al30": [6.65, 1.44, 2.47], "Al37": [1.06, 9.94, 5.12], "Al38": [10.44, 7.24, 4.18], "Al42": [3.03, 1.31, 3.19], "Al54": [3.44, 0.24, 0.28], "N64": [1.14, 5.3, 4.71], "N66": [4.31, 1.04, 1.75], "N71": [7.62, 1.29, 0.91], "N85": [1.53, 1.86, 5.04], "N91": [2.91, 9.3, 1.17], "N100": [5.44, 10.7, 2.04], "N102": [8.31, 0.12, 8.69], "N105": [0.47, 5.02, 1.75], "N108": [9.6, 2.89, 3.24], "N109": [7.71, 8.87, 2.99]}}, {"charge": "−2", "unpaired_electrons": 1, "carriers": "on or beside the defect", "formation_energy_in_hse06_ev": 5.45, "formation_energy_in_r2scan_ev": 3.92, "correction_included_in_hse06_ev": 0.57, "bonds_of_the_added_N": "Al at 1.90, Al at 1.91, Al at 1.94, Al at 1.99 Å", "N_atoms_that_moved_over_1.2_angstrom_and_may_have_moved_the_defect": 2, "atoms_with_most_spin": [{"atom": "N100", "spin": 0.59, "from_the_added_atom_angstrom": 2.8, "bonds": "Al at 1.79, Al at 1.83, Al at 1.88 Å"}, {"atom": "N66", "spin": 0.29, "from_the_added_atom_angstrom": 5.0, "bonds": "Al at 1.80, Al at 1.83, Al at 1.91, Al at 2.19 Å"}], "unpaired_electrons_tried_in_either_method": [1], "starts": {"HSE06": 1, "r²SCAN": 23}, "largest_force_ev_per_angstrom": 0.022, "relaxed_positions_of_atoms_that_moved_over_0.15_angstrom": {"Al4": [6.33, 10.59, 10.87], "Al5": [8.05, 6.94, 2.56], "Al8": [5.96, 9.03, 3.35], "Al10": [8.36, 1.52, 9.74], "Al17": [8.57, 9.07, 1.29], "Al18": [0.81, 9.81, 2.23], "Al29": [8.9, 2.63, 1.43], "Al30": [6.35, 1.35, 2.4], "N66": [4.33, 1.3, 1.58], "N71": [7.52, 1.33, 0.89], "N91": [2.87, 9.35, 1.18], "N100": [5.73, 10.25, 2.07], "N102": [8.34, 0.13, 8.67], "N105": [0.47, 5.04, 1.78], "N108": [9.6, 2.91, 3.25], "N109": [7.92, 8.76, 3.1]}}, {"charge": "−3", "unpaired_electrons": 0, "lowest_of_the_charges_tried_at_fermi_levels": "above 3.24 eV", "formation_energy_in_hse06_ev": 8.38, "formation_energy_in_r2scan_ev": 6.36, "correction_included_in_hse06_ev": 1.33, "bonds_of_the_added_N": "Al at 1.90, Al at 1.91, Al at 1.96, Al at 2.20, Al at 2.21 Å", "N_atoms_that_moved_over_1.2_angstrom_and_may_have_moved_the_defect": 2, "unpaired_electrons_tried_in_either_method": [0], "starts": {"HSE06": 2, "r²SCAN": 11}, "largest_force_ev_per_angstrom": 0.01, "relaxed_positions_of_atoms_that_moved_over_0.15_angstrom": {"Al4": [6.32, 10.51, 10.93], "Al5": [8.09, 6.87, 2.55], "Al10": [8.33, 1.5, 9.76], "Al17": [8.57, 9.06, 1.34], "Al18": [0.83, 9.82, 2.24], "Al27": [9.57, 5.41, 0.68], "Al29": [8.85, 2.6, 1.44], "Al30": [6.23, 1.25, 2.38], "Al38": [10.05, 7.78, 4.02], "Al48": [4.53, 3.13, 1.59], "N60": [7.21, 8.84, 0.08], "N66": [4.34, 1.38, 1.53], "N71": [7.48, 1.32, 0.88], "N81": [5.05, 0.3, 9.5], "N88": [9.03, 6.06, 3.91], "N91": [2.87, 9.36, 1.19], "N100": [5.88, 10.08, 2.1], "N102": [8.39, 0.12, 8.66], "N105": [0.47, 5.03, 1.79], "N108": [9.6, 2.9, 3.25], "N109": [8.18, 8.64, 3.22]}}]}